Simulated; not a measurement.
{"formula": "Co0.5Rh1.5Si", "space_group": "Pnma", "property": "random alloy", "of": {"alloy": "(Co1-xRhx)2Si", "x": 0.75}, "method": {"name": "r²SCAN on a special quasirandom cell of 60 atoms, at 0 K and without the entropy of mixing", "program": "The DFT code, and icet 4.0 for the arrangement", "known_error": "We have no test on such alloys, and in our tests on eight alloys of two metals, the mixing energy missed the measured or fitted one by 17 meV per atom on average, and by 48 in Cu–Au."}, "notes": ["In our tests on metals, r²SCAN made strong magnets' moments 14% too large on average, and gave moments to many that have no magnetic order, which can also shift a mixing energy.", "Co is spread evenly over 2 kinds of site, though real atoms may prefer one.", "The formation energy is relative to fcc Rh, ferromagnetic fcc Co (lower in r²SCAN than its usual form) and diamond Si.", "r²SCAN puts the magnetic metals Cr, Fe and Co too low in energy beside many of their compounds, so one that has been made can seem unstable, most of all where that element is among its competing phases. In our tests, the formation energies of CoSb, Co₂P, Zr₂Co, HfCo₂, FeGe, FeSi and Cr₃Si lay about 0.1 to 0.2 eV per atom above measured ones, but those of Pt's alloys with Cr or Fe (CrPt₃, FePt, FePt₃ and Fe₃Pt) lay about as far below."], "structure": {"cell": {"a": 5.398, "b": 3.88, "c": 7.271}, "sites": [[{"Co": 0.25, "Rh": 0.75}, "4c", 0.0273, 0.25, 0.1984], [{"Co": 0.25, "Rh": 0.75}, "4c", 0.1617, 0.25, 0.5683], ["Si", "4c", 0.2262, 0.25, 0.8925]], "relaxed_in": "r²SCAN", "starting_structure": "one between the relaxed Co2Si and Rh2Si, both begun in the structure of Co2Si, which is a measured one from the Crystallography Open Database"}, "values": {"mixing_energy_meV_per_atom": 11.7, "interaction_parameter_eV_per_shared_site": 0.094, "formation_energy_eV_per_atom": -0.629, "net_spin_moment_μB_per_atom": 0.26, "mean_sizes_of_spin_moments_in_atomic_spheres_μB": {"Rh": 0.09, "Co": 1.44}, "density_g_per_cm3": 9.24, "volume_Å3_per_atom": 12.69, "volume_above_vegards_law_percent": 2.2}, "ground_state": {"method": "r²SCAN", "program": "dft", "energy_above_hull_meV_per_atom": 86}, "notes_on_the_results": {"notes": ["Among measured and predicted phases the hull is of Rh3Si2 (P-3m1) and Co, and lies 74 meV per atom below the end members in this structure, from which the mixing energy is taken.", "The mixing energy takes the end members on the cell's own k-points, and would be 11.7 meV per atom with them on their usual meshes. In our tests on small cells of metals, the k-points left errors of up to 4 meV per atom in the mixing energy.", "The cell's spins were started in the ferromagnetic order that was found for Co2Si. No other start was tried, so a lower state may exist, and a real alloy's spins may be disordered. The mixing energy is taken from each end member's own lowest state, which for Rh2Si has no moments.", "The structure is the supercell's average, in Co2Si's symmetry, and the atoms lie up to 0.23 Å from its sites. A learned potential took the relaxation's first steps, and DFT finished it."]}, "run_times": {"this_property": ["r²SCAN single point, 13 runs: from 8 s (12 atoms, 72 k-points, spin-polarised) to 2.4 min (24 atoms, 350 k-points, spin-polarised) on 4 vCPUs, summing to 12 min.", "r²SCAN single point (12 atoms, 700 k-points, spin-polarised): 23 s on 16 vCPUs (Intel Xeon).", "r²SCAN relaxation, 3 runs (spin-polarised): from 15 s (12 atoms, 320 k-points, 7 steps) to 34 s (24 atoms, 150 k-points, 6 steps) on 16 vCPUs (AMD EPYC), summing to 79 s.", "r²SCAN relaxation, 2 runs (24 atoms, spin-polarised, 6 steps): 4 s (160 k-points) and 5 s (150 k-points) on one H100 GPU.", "r²SCAN single point, 7 runs (spin-polarised, light settings): from 1.9 min (12 atoms, 336 k-points) to 6.5 min (24 atoms, 192 k-points) on 4 vCPUs (Intel Xeon), summing to 26 min.", "r²SCAN single point, 2 runs (spin-polarised, light settings): 45 s (12 atoms, 336 k-points) and 3.1 min (24 atoms, 200 k-points) on one H100 GPU.", "r²SCAN single point with band energies (12 atoms, 700 k-points, bands at 310 k-points, spin-polarised): 1.9 min on 4 vCPUs (Intel Xeon 6975P-C).", "The learned potential PET-MAD, first guess at the structure, which DFT may not use (12 atoms): 14 s on 4 vCPUs (AMD EPYC).", "r²SCAN single point, 4 runs (12 atoms): from 13 s (280 k-points, light settings) to 31 s (540 k-points) on 4 vCPUs (Intel Xeon), summing to 74 s.", "r²SCAN single point, 11 runs: from 4 s (12 atoms, 280 k-points, spin-polarised, light settings) to 11 min (60 atoms, 120 k-points, spin-polarised) on 16 vCPUs, summing to 14 min.", "r²SCAN relaxation, 4 runs: from 18 s (12 atoms, 240 k-points, 7 steps) to 12 min (60 atoms, 60 k-points, spin-polarised, 4 steps) on 16 vCPUs (Intel Xeon), summing to 13 min.", "r²SCAN single point with band energies (12 atoms, 280 k-points, bands at 250 k-points): 9 s on 16 vCPUs (Intel Xeon).", "The learned potential PET-OMat, relaxations of the shaken end members, with the choice of their supercell (60 atoms): 21 s on 4 vCPUs (AMD EPYC).", "icet and the learned potential PET-OMat, search for a special quasirandom structure, and its relaxation to start DFT from (60 atoms): 30 s on 4 vCPUs (AMD EPYC).", "r²SCAN relaxation, unconverged (60 atoms, 60 k-points, spin-polarised, 6 steps): 33 min on 16 vCPUs (Intel Xeon).", "Together these used 20 vCPU-hours and 4.0 min of an H100.", "Its runs, timed or not, include those on its pure end members."]}}